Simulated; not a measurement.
{"formula": "LuBi2O4I", "space_group": "P4/mmm", "property": "electric field gradients and quadrupole couplings", "method": {"name": "r²SCAN", "program": "dft", "known_error": "In our tests on 74 crystals, 83 quadrupole couplings of various elements lay typically 10% from the measured ones, and within 25% four times in five, though small ones can be far off."}, "notes": ["The gradients are for atoms at rest. Vzz is the tensor's principal value of largest size. A coupling is the size of eQVzz/h, for the isotope's tabulated quadrupole moment Q (Stone, IAEA, INDC(NDS)-0833, 2021, and for Bi arXiv:2503.19488). The gradients are calculated with harder PAW data than usual, which can change the gradients at elements other than Bi by about a tenth.", "Spin–orbit coupling is left out, which can move the gradients at and beside Lu, Bi and I. In our tests it moved some heavy elements' by next to nothing, and Bi's in Bi₂Se₃ by over half.", "The remaining notes are on the crystal's structure and ground state.", "The gap in r²SCAN is typically 20 to 30% too narrow, by our tests.", "With spin–orbit coupling a gap in r²SCAN is usually too narrow, so it needn't be nearer the real one than the gap without."], "caution": "Some of these results are doubtful; see the notes after them.", "values": {"sites": {"Lu": {"Vzz_1e21_V_per_m2": -1.41, "asymmetry": 0.0, "isotope": "175Lu", "quadrupole_coupling_size_MHz": 119, "highest_NQR_line_MHz": 25.5}, "Bi": {"Vzz_1e21_V_per_m2": -22.3, "asymmetry": 0.0, "Vzz_axis": "along c", "isotope": "209Bi", "quadrupole_coupling_size_MHz": 227, "highest_NQR_line_MHz": 37.9}, "O": {"Vzz_1e21_V_per_m2": 5.95, "asymmetry": 0.82, "isotope": "17O", "quadrupole_coupling_size_MHz": 3.68, "highest_NQR_line_MHz": 1.0}, "I": {"Vzz_1e21_V_per_m2": 15.9, "asymmetry": 0.0, "isotope": "127I", "quadrupole_coupling_size_MHz": 265, "highest_NQR_line_MHz": 79.5}}}, "structure": {"cell": {"a": 3.879, "c": 9.668}, "sites": [["Lu", "1a", 0, 0, 0], ["Bi", "2h", 0.5, 0.5, 0.2528], ["O", "4i", 0, 0.5, 0.1384], ["I", "1b", 0, 0, 0.5]], "relaxed_in": "r²SCAN", "starting_structure": "a measured one from the Crystallography Open Database"}, "ground_state": {"method": "r²SCAN", "program": "dft", "energy_above_hull_meV_per_atom": 0, "magnetic_order": "none"}, "notes_on_the_results": {"notes": ["By Löwdin's projections, Bi's p orbital along the axis of Vzz holds 0.68 electrons, and the two across it 0.55 each on average. These counts move charge from anions to cations, so they compare only between sites with like neighbours, and to about 0.03 electron. In our tests an imbalance of under 0.2 electron followed the gradient poorly.", "Where the asymmetry is near 1, Vzz's sign and axis say little."]}, "run_times": {"this_property": ["r²SCAN single point with electric field gradients (8 atoms, 256 k-points, 800 eV cutoff): 17 s on 4 vCPUs (AMD EPYC).", "r²SCAN single point (8 atoms, 256 k-points): 12 s on 4 vCPUs (AMD EPYC).", "Together these used 1.9 vCPU-minutes."]}}